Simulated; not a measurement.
{"material": "amorphous Hf₅₇Si₃₄Sc₉ oxide", "family": "amorphous high-κ oxides", "design": {"base": "Hf", "second": "Si", "second_percent": 34, "third": "Sc", "third_percent": 9, "fourth": null, "fourth_percent": 0, "nitrogen": 0}, "nominal_atomic_percent": {"Hf": 19.29, "O": 66.16, "Sc": 3.05, "Si": 11.51}, "method": "One cell of this glass, which learned potentials quenched from the melt and DFT then relaxed. One cell's values scatter about the glass's. Springs kept the hot anions from pairing. So fast a quench leaves more disorder than a real glass has, and the composition may really crystallise or unmix. VASP then calculated the cells in r²SCAN+rVV10 at one k-point, without spin. A cell counts as relaxed if no force is over 0.15 eV/Å. A learned potential proposes how the ions follow a strain or a field, and directions in which it slides are pinned. That can leave one cell's modulus a fifth too high. The moduli are Voigt's averages, an upper bound. Neighbours are counted within 1.32 times the cation's usual distance to its three nearest anions, and their means are over the cations. The mean bond length averages each kind of bond's median. The formation energy is from the elements' crystals and molecules, whose runs had their own cutoff and k-meshes, with no correction. The electrons' responses are plain r²SCAN's. The spectrum is of independent electrons on a finer mesh, with the empty bands raised by HSE06's shift. Tauc's line is fitted where α is 30,000 to 200,000 per cm, and no gap is given where it ends well below the cells' lowest transitions. The index is at 633 nm, from ε∞ in a finite field, with that spectrum's dispersion.", "check_against_measurements": {"summary": "Against measurements on dense films and bulk glasses of oxides and oxynitrides, this method's mean error, and its root-mean-square error in a change, were: density 1% low and 5% (45 cases); Young's modulus 18% low and 21% (29 cases); index 1% high and 3% (34 cases); dielectric constant κ 3% low and 37% (76 cases); Tauc gap 13% low and 23% (31 cases, and 1 with no value). Over amorphous materials of all sorts, they were 1% high and 2% for 50 bond lengths, and 1% high and 13% for 53 coordination numbers. No formation energy or thermal conductivity was compared.", "properties": {"density": {"bar": "met", "least_change_taken_as_resolved": "12%"}, "Young's modulus": {"bar": "missed, with an error in a change of 21% (23% among films), against a bar of 11% and 64% for predicting no change", "least_change_taken_as_resolved": "26%"}, "refractive index": {"bar": "missed, with an error in a change of 4.1% among films, against a bar of 3.5% and 19% for predicting no change", "least_change_taken_as_resolved": "7%"}, "dielectric constant κ": {"bar": "missed, with an error in a change of 37% (45% among films), against a bar of 15% and 90% for predicting no change", "least_change_taken_as_resolved": "57%"}, "Tauc gap": {"bar": "missed, with an error in a change of 23%, against a bar of 9% and 39% for predicting no change", "least_change_taken_as_resolved": "26%"}, "mean bond length": {"bar": "missed, with an error in a change of 2.7% among films, against a bar of 2% and 22% for predicting no change", "least_change_taken_as_resolved": "4%"}, "mean coordination number": {"bar": "missed, with an error in a change of 13% (15% among films), against a bar of 10% and 69% for predicting no change", "least_change_taken_as_resolved": "17%"}}}, "atoms_in_the_cell": {"Hf": 20, "O": 67, "Sc": 2, "Si": 12}, "density_g_per_cm3": 7.102, "youngs_modulus_gpa": 137.471, "mean_coordination": 5.735, "mean_bond_length_angstrom": 1.997, "formation_energy_ev_per_atom": -3.463, "static_dielectric_constant": 14.884, "refractive_index": 1.948, "tauc_gap_ev": 5.887, "bulk_modulus_gpa": 113.667, "shear_modulus_gpa": 52.938, "electronic_dielectric_constant": 3.704, "hse06_gap_between_levels_at_gamma_ev": 5.59, "failures": [], "structure_from_the_learned_potential": {"cubic_cell_side_angstrom": 10.6, "positions_angstrom": {"Hf": [[4.219, 5.851, 2.855], [6.489, 1.752, 0.371], [1.107, 9.443, 7.118], [9.476, 4.821, 0.859], [1.056, 4.537, 3.094], [0.814, 7.405, 4.617], [3.639, 2.0, 10.085], [2.298, 3.567, 7.582], [7.83, 0.142, 7.971], [0.722, 1.306, 4.91], [7.674, 2.487, 5.075], [7.618, 6.789, 3.979], [2.224, 9.781, 1.633], [5.451, 10.039, 3.712], [10.139, 1.118, 1.833], [5.979, 2.805, 7.966], [10.102, 8.086, 1.79], [0.152, 6.446, 8.563], [8.634, 10.068, 4.764], [3.214, 1.982, 2.683]], "O": [[9.119, 3.857, 4.885], [7.763, 9.241, 9.326], [4.063, 7.194, 8.814], [1.638, 5.372, 7.815], [6.905, 3.237, 3.368], [10.502, 1.691, 0.002], [9.801, 4.918, 7.255], [0.273, 9.79, 0.944], [9.936, 2.509, 8.28], [5.826, 3.186, 5.8], [1.434, 8.022, 8.893], [4.276, 7.95, 3.616], [9.537, 7.748, 3.831], [1.782, 1.885, 8.841], [0.863, 5.295, 10.369], [3.348, 3.946, 5.993], [10.27, 3.372, 1.994], [4.692, 9.479, 5.583], [5.887, 5.933, 3.92], [8.083, 5.512, 2.344], [5.618, 4.967, 1.542], [8.132, 9.092, 6.562], [3.087, 4.054, 9.668], [2.327, 3.934, 1.588], [1.705, 2.841, 3.917], [8.261, 0.696, 0.844], [2.324, 8.467, 5.473], [4.108, 1.615, 4.694], [8.008, 8.414, 1.066], [6.905, 0.638, 4.388], [10.49, 10.594, 8.351], [9.581, 7.1, 10.524], [4.187, 6.827, 6.121], [8.639, 0.981, 6.269], [1.219, 0.651, 3.0], [8.026, 6.506, 5.855], [0.222, 7.613, 6.676], [0.457, 5.42, 4.958], [9.011, 9.927, 2.673], [7.703, 3.484, 0.947], [3.99, 2.25, 7.882], [0.697, 3.066, 6.221], [6.068, 0.782, 7.238], [1.285, 8.366, 2.805], [0.03, 9.91, 5.318], [6.24, 7.588, 7.442], [9.464, 1.409, 3.942], [5.118, 0.756, 9.882], [8.971, 4.648, 9.517], [2.022, 0.561, 6.283], [4.167, 3.866, 3.556], [2.472, 1.125, 0.863], [8.678, 7.163, 8.345], [7.033, 8.695, 3.966], [6.229, 10.327, 1.807], [7.473, 1.782, 9.131], [0.018, 6.045, 2.124], [5.306, 5.12, 8.001], [3.145, 8.896, 0.105], [6.8, 6.689, 10.149], [4.718, 2.273, 1.37], [5.578, 3.367, 9.861], [3.112, 9.59, 8.036], [2.349, 6.068, 3.605], [3.464, 6.031, 0.74], [3.723, 10.546, 2.813], [7.757, 3.488, 7.208]], "Sc": [[4.038, 0.43, 6.801], [5.259, 5.46, 10.145]], "Si": [[10.304, 4.311, 5.833], [3.016, 8.415, 9.19], [4.958, 6.616, 7.525], [7.763, 9.931, 1.575], [4.394, 3.213, 5.031], [8.042, 7.722, 9.952], [2.366, 4.904, 0.256], [7.798, 7.562, 7.034], [8.996, 3.784, 8.19], [3.877, 8.115, 5.187], [6.957, 4.283, 2.17], [0.241, 1.433, 9.081]]}}, "structure_relaxed_by_dft": {"cubic_cell_side_angstrom": 10.582, "positions_angstrom": {"Hf": [[4.194, 5.842, 2.843], [6.486, 1.754, 0.367], [1.112, 9.424, 7.108], [9.46, 4.807, 0.856], [1.04, 4.529, 3.105], [0.804, 7.409, 4.613], [3.643, 1.986, 10.063], [2.281, 3.545, 7.57], [7.838, 0.159, 7.959], [0.704, 1.3, 4.911], [7.677, 2.474, 5.07], [7.606, 6.767, 3.971], [2.227, 9.765, 1.647], [5.446, 10.037, 3.714], [10.124, 1.126, 1.837], [5.972, 2.824, 7.944], [10.088, 8.082, 1.782], [0.145, 6.441, 8.54], [8.624, 10.023, 4.75], [3.203, 1.985, 2.678]], "O": [[9.116, 3.862, 4.847], [7.766, 9.245, 9.325], [4.044, 7.167, 8.795], [1.619, 5.351, 7.805], [6.894, 3.211, 3.359], [10.484, 1.705, 0.004], [9.768, 4.925, 7.24], [0.284, 9.778, 0.931], [9.965, 2.535, 8.269], [5.825, 3.201, 5.786], [1.437, 8.01, 8.88], [4.255, 7.936, 3.599], [9.503, 7.741, 3.825], [1.801, 1.838, 8.828], [0.84, 5.269, 10.356], [3.34, 3.941, 5.992], [10.253, 3.359, 1.995], [4.692, 9.46, 5.579], [5.871, 5.921, 3.902], [8.065, 5.498, 2.341], [5.6, 4.957, 1.541], [8.112, 9.082, 6.554], [3.069, 4.035, 9.649], [2.328, 3.933, 1.6], [1.695, 2.83, 3.921], [8.253, 0.703, 0.85], [2.322, 8.452, 5.483], [4.116, 1.611, 4.688], [7.999, 8.39, 1.065], [6.909, 0.632, 4.386], [10.455, 10.58, 8.334], [9.568, 7.094, 10.502], [4.187, 6.802, 6.1], [8.672, 0.976, 6.255], [1.213, 0.644, 3.003], [7.999, 6.487, 5.853], [0.207, 7.603, 6.678], [0.454, 5.428, 4.958], [9.007, 9.902, 2.659], [7.683, 3.48, 0.941], [3.988, 2.252, 7.865], [0.684, 3.065, 6.204], [6.081, 0.806, 7.201], [1.281, 8.354, 2.804], [0.04, 9.863, 5.299], [6.215, 7.591, 7.44], [9.44, 1.402, 3.932], [5.133, 0.753, 9.828], [8.926, 4.647, 9.502], [2.021, 0.568, 6.275], [4.148, 3.865, 3.55], [2.468, 1.121, 0.871], [8.653, 7.153, 8.337], [7.014, 8.675, 3.955], [6.218, 10.308, 1.804], [7.487, 1.807, 9.111], [0.01, 6.037, 2.127], [5.309, 5.098, 7.985], [3.153, 8.885, 0.113], [6.783, 6.679, 10.137], [4.718, 2.263, 1.366], [5.556, 3.356, 9.849], [3.114, 9.582, 8.03], [2.331, 6.067, 3.599], [3.446, 6.026, 0.731], [3.717, 10.533, 2.815], [7.767, 3.457, 7.167]], "Sc": [[4.044, 0.437, 6.798], [5.246, 5.438, 10.135]], "Si": [[10.28, 4.319, 5.824], [3.017, 8.402, 9.18], [4.948, 6.595, 7.511], [7.751, 9.911, 1.566], [4.392, 3.216, 5.026], [8.027, 7.712, 9.94], [2.35, 4.891, 0.257], [7.772, 7.552, 7.026], [8.98, 3.778, 8.179], [3.872, 8.098, 5.178], [6.937, 4.273, 2.173], [0.248, 1.428, 9.072]]}}, "run_times": ["melt and quench on the learned potential PET-MAD-S 1.6 (with VASP's single points, to correct its pressure), 6 runs (98 to 101 atoms): 6,146 to 6,949 s each on 4 vCPUs (AMD EPYC).", "r²SCAN+rVV10 relaxation in VASP, 6 runs (98 to 101 atoms): 450 to 6,605 s each on 16 vCPUs (AMD EPYC).", "r²SCAN response to a field in VASP, 4 runs (98 to 101 atoms): 1,652 to 2,692 s each on 16 vCPUs (AMD EPYC).", "r²SCAN+rVV10 force constants in VASP, 4 runs (98 to 101 atoms): 666 to 823 s each on 16 vCPUs (AMD EPYC).", "r²SCAN+rVV10 elastic constants in VASP, 6 runs (98 to 101 atoms): 1,010 to 1,615 s each on 16 vCPUs (AMD EPYC, Intel Xeon).", "HSE06 levels in VASP, 4 runs (98 to 101 atoms): 147 to 407 s each on 16 vCPUs (AMD EPYC, Intel Xeon).", "r²SCAN optical spectrum in VASP, 4 runs (98 to 101 atoms): 749 to 807 s each on 16 vCPUs (AMD EPYC, Intel Xeon)."]}